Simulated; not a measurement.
{"formula": "C17H18O3", "space_group": "P-1", "property": "relaxed structure and formation energy", "method": {"name": "r²SCAN+rVV10", "program": "dft", "known_error": "On molecular and organic crystals with hydrogen in our tests, none with a Hubbard U, it put 14 formation energies 0.1 eV per atom below their measured enthalpies, and made volumes 5% too small, on average. Its competing phases and elements may have used any of our builds. Put on one zero, their energies agreed within 0.13 meV per atom in nine of ten, but about one magnetic run in fifty ended in another state."}, "notes": ["DFT took every step of the relaxation. No distortion of lower symmetry was looked for, except any that an order of spins or orbitals brings, so the crystal may be unstable against one.", "The hull is built from a list of measured and predicted phases of these elements, in the same method. Most of those were relaxed by a learned potential and then loosely by DFT, which in a few left the potential's cell as it was.", "The formation energy leaves out zero-point energy, which matters with so much hydrogen.", "The cohesive energy is relative to free atoms, and not to free molecules.", "An organic compound can lie far above the hull and still keep, since its bonds change only over high barriers.", "The groups are judged by their atoms' distances, and leave out bonds to metals.", "A label such as C1 counts that element's sites, in the structure's order.", "The formation energy is relative to graphite, H₂ molecules and O₂ molecules.", "Our list of phases has no other structure of this formula, so none was compared.", "In a crystal of molecules, the gap in r²SCAN+rVV10 was typically 35 to 45% narrower than by G₀W₀ in our tests."], "caution": "Some of these results are doubtful; see the notes after them.", "values": {"formation_energy_eV_per_atom": -0.167, "energy_above_hull_meV_per_atom": 187, "cohesive_energy_eV_per_atom": 4.95, "band_gap_eV": 2.67, "gap_is_direct": true, "least_direct_gap_eV": 2.67, "density_g_per_cm3": 1.33, "volume_Å3_per_atom": 8.88, "magnetic_order": "none", "covalent_groups_of_non_metals_per_formula_unit": {"C17H18O3": 1}, "dimensions_of_bonding": 0, "is_polar": false, "nearest_neighbours_Å": {"C–H": 1.08, "C–O": 1.21, "C–C": 1.33}, "neighbours": {"C1, C2, C11, C13, C15 and C16": "1 H at 1.08 Å and 2 C at 1.36 to 1.45 Å (C–C–C 119 to 124°)", "C3, C4 and C7": "2 H at 1.09 to 1.10 Å (105 to 107° apart) and 2 C at 1.49 to 1.55 Å (C–C–C 112 to 115°)", "C5": "1 H at 1.09 Å and 2 C at 1.33 and 1.49 Å (C–C–C 124°)", "C6": "4 C (1 at 1.52, 2 at 1.53 and 1 at 1.55 Å)", "C8 and C9": "3 C at 1.36 to 1.50 Å", "C10": "2 O at 1.21 and 1.33 Å (124° apart) and 1 C at 1.52 Å", "C12": "1 O at 1.22 Å and 2 C at 1.45 and 1.53 Å", "C14": "2 H at 1.08 and 1.09 Å (117° apart) and 1 C at 1.33 Å", "C17": "3 H at 1.09 Å and 1 O at 1.44 Å", "H1, H2, H3, H4, H5, H6, H7, H8, H9, H10, H11, H12, H13, H14, H15, H16, H17 and H18": "1 C at 1.08 to 1.10 Å", "O1 and O2": "1 C at 1.21 to 1.22 Å", "O3": "2 C at 1.33 and 1.44 Å (116° apart)"}, "lowest_mixture_of_other_formulas": [{"formula": "CH4", "space_group": "I-43m", "share_of_atoms": 0.395, "formation_energy_eV_per_atom": -0.258, "structure_is_from": "the Materials Project"}, {"formula": "C", "share_of_atoms": 0.368}, {"formula": "H2O", "space_group": "R-3", "share_of_atoms": 0.237, "formation_energy_eV_per_atom": -1.067, "structure_is_from": "the Materials Project"}], "energy_above_that_mixture_meV_per_atom": 187}, "structure": {"cell": {"a": 6.013, "b": 10.102, "c": 11.415, "alpha": 80.4, "beta": 88.75, "gamma": 80.74}, "sites": [["C", "2i", -0.0007, 0.3099, 0.2295], ["C", "2i", 0.0391, 0.322, 0.1083], ["C", "2i", 0.03, 0.2309, 0.8199], ["C", "2i", 0.0963, 0.7289, 0.5197], ["C", "2i", 0.1121, 0.872, 0.1266], ["C", "2i", 0.0763, 0.232, 0.686], ["C", "2i", 0.1405, 0.7301, 0.3877], ["C", "2i", 0.1076, 0.3314, 0.4345], ["C", "2i", 0.1461, 0.3507, 0.3055], ["C", "2i", 0.1944, 0.0909, 0.6709], ["C", "2i", 0.2261, 0.3755, 0.0596], ["C", "2i", 0.2274, 0.3374, 0.6396], ["C", "2i", 0.2495, 0.3655, 0.5112], ["C", "2i", 0.3229, 0.8398, 0.0911], ["C", "2i", 0.3337, 0.4048, 0.2548], ["C", "2i", 0.3733, 0.4166, 0.1337], ["C", "2i", 0.456, 0.0548, 0.3198], ["H", "2i", 0.0521, 0.6666, 0.1705], ["H", "2i", 0.0357, 0.9785, 0.1172], ["H", "2i", 0.0798, 0.832, 0.5405], ["H", "2i", 0.0766, 0.7109, 0.9481], ["H", "2i", 0.1453, 0.7344, 0.7349], ["H", "2i", 0.2208, 0.6296, 0.3719], ["H", "2i", 0.193, 0.2126, 0.8654], ["H", "2i", 0.2427, 0.6714, 0.571], ["H", "2i", 0.2571, 0.8001, 0.3555], ["H", "2i", 0.2547, 0.386, 0.9646], ["H", "2i", 0.2799, 0.042, 0.3205], ["H", "2i", 0.4055, 0.7348, 0.1016], ["H", "2i", 0.4211, 0.9173, 0.0529], ["H", "2i", 0.3902, 0.4168, 0.48], ["H", "2i", 0.4517, 0.4396, 0.3083], ["H", "2i", 0.4997, 0.0923, 0.3992], ["H", "2i", 0.5066, 0.8752, 0.759], ["H", "2i", 0.5214, 0.4575, 0.0982], ["O", "2i", 0.0984, -0.001, 0.6545], ["O", "2i", 0.3255, 0.3929, 0.7058], ["O", "2i", 0.4173, 0.0785, 0.6832]], "relaxed_in": "r²SCAN+rVV10", "before_relaxation": {"source": "a measured one from the Crystallography Open Database", "space_group": "P-1", "cell": {"a": 6.121, "b": 10.219, "c": 12.103, "alpha": 81, "beta": 83.01, "gamma": 82.18}, "sites": [["C", "2i", 0.0034, 0.3031, 0.2477], ["C", "2i", 0.0374, 0.3157, 0.132], ["C", "2i", 0.049, 0.2532, 0.8017], ["C", "2i", 0.0782, 0.7374, 0.5085], ["C", "2i", 0.0871, 0.8478, 0.133], ["C", "2i", 0.0946, 0.2421, 0.675], ["C", "2i", 0.1175, 0.7311, 0.3835], ["C", "2i", 0.1197, 0.3261, 0.433], ["C", "2i", 0.1524, 0.3434, 0.3089], ["C", "2i", 0.2078, 0.1026, 0.6639], ["C", "2i", 0.2185, 0.3671, 0.0753], ["C", "2i", 0.2449, 0.3442, 0.6163], ["C", "2i", 0.2606, 0.3658, 0.4945], ["C", "2i", 0.2819, 0.8285, 0.0868], ["C", "2i", 0.3363, 0.3941, 0.2491], ["C", "2i", 0.3697, 0.4055, 0.1349], ["C", "2i", 0.4587, 0.0413, 0.319], ["H", "2i", 0.021, 0.66, 0.191], ["H", "2i", 0.042, 0.942, 0.106], ["H", "2i", 0.062, 0.83, 0.5231], ["H", "2i", 0.069, 0.714, 0.9], ["H", "2i", 0.132, 0.725, 0.717], ["H", "2i", 0.192, 0.64, 0.37], ["H", "2i", 0.201, 0.246, 0.832], ["H", "2i", 0.208, 0.692, 0.544], ["H", "2i", 0.217, 0.796, 0.3481], ["H", "2i", 0.24, 0.375, 0.995], ["H", "2i", 0.3066, 0.037, 0.3095], ["H", "2i", 0.317, 0.741, 0.118], ["H", "2i", 0.356, 0.905, 0.047], ["H", "2i", 0.381, 0.412, 0.458], ["H", "2i", 0.439, 0.424, 0.286], ["H", "2i", 0.4672, 0.0711, 0.3896], ["H", "2i", 0.4794, 0.8974, 0.7411], ["H", "2i", 0.492, 0.438, 0.096], ["O", "2i", 0.1228, 0.0132, 0.6432], ["O", "2i", 0.3469, 0.4046, 0.6678], ["O", "2i", 0.4174, 0.0903, 0.6823]]}}, "measured": ["Measured at an unlisted temperature: a = 6.121 Å, b = 10.219 Å, c = 12.103 Å, α = 81.00°, β = 83.01° and γ = 82.18° (Bradley et al., Organic & biomolecular chemistry, 2011; COD 7151819). The relaxed volume is 8.4% smaller. In the measured cell, the relaxed fractional coordinates put the farthest atom 0.58 Å from its measured place."], "notes_on_the_results": {"notes": ["The crystal's relaxation moved far from the starting structure.", "Its volume ends 8% smaller than in the measured structure from which it began. The calculation leaves out thermal and zero-point expansion.", "The strongest bonds, judged by their lengths, form separate C₁₇H₁₈O₃ groups, and the shortest contact between those is H–H at 2.22 Å. Between atoms other than H it is C–O at 3.21 Å.", "Started from a learned potential's guess instead, DFT ends with 70 of the 76 atoms over 0.15 Å from the places that are given, by up to 0.66 Å for H, in a cell that is strained by up to 11%. That is 30 meV higher for all 76 atoms together, though on another k-mesh.", "No moments survive from a start with parallel spins.", "The band gap is direct, at the zone-boundary point k = (0.5, 0, 0). The conduction bands are as low at the zone-boundary point k = (0.5, 0, −0.5), to within 0.01 eV. Here k is in the reciprocal axes of the conventional cell."]}, "run_times": {"relaxation_and_ground_state": ["The learned potential PET-MAD, first guess at the structure, which DFT may not use (76 atoms): 43 s on 4 vCPUs (Intel Xeon).", "r²SCAN+rVV10 single point, 2 runs (76 atoms, spin-polarised): 15 s (16 k-points) and 26 s (18 k-points) on 16 vCPUs.", "r²SCAN+rVV10 relaxation, 6 runs (76 atoms): from 5 s (12 k-points, 2 steps) to 57 s (18 k-points, 16 steps) on 16 vCPUs, summing to 3.9 min.", "r²SCAN+rVV10 single point with band energies, 3 runs (76 atoms, 16 k-points): from 9 s (bands at 30 k-points) to 22 s (bands at 45 k-points) on 16 vCPUs, summing to 46 s.", "Together these used 88 vCPU-minutes."]}}